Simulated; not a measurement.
{"formula": "KMnCrCl5", "space_group": "C2/c", "property": "relaxed structure and formation energy", "method": {"name": "r²SCAN+U+rVV10 (U = 1.7 eV on Mn and 1 eV on Cr)", "program": "dft", "known_error": "On oxides and halides with a U in our tests, it missed measured formation enthalpies by 0.03 eV per atom and volumes by 2% on average. Its competing phases and elements may have used any of our builds. Put on one zero, their energies agreed within 0.13 meV per atom in nine of ten, but about one magnetic run in fifty ended in another state."}, "notes": ["A learned potential took the relaxation's first steps, and DFT finished it. No distortion of lower symmetry was looked for, except any that an order of spins or orbitals brings, so the crystal may be unstable against one.", "The hull is built from a list of measured and predicted phases of these elements, in the same method. Most of those were relaxed by a learned potential and then loosely by DFT, which in a few left the potential's cell as it was.", "The energies of the metals with a U, and of O₂, F₂ and Cl₂, each have a shift that is fitted to measured formation enthalpies.", "A label such as Cl1 counts that element's sites, in the structure's order.", "The formation energy is relative to bcc K, Mn's fitted energy, Cr's fitted energy and Cl₂'s fitted energy.", "Our list of phases has no other structure of this formula, so none was compared.", "In our tests on five chlorides and bromides, the gap in r²SCAN with a U was up to 1.5 eV too narrow.", "r²SCAN+U+rVV10 can choose the wrong magnetic order, or give one to a crystal that really has none."], "caution": "Some of these results are doubtful; see the notes after them.", "structure": {"cell": {"a": 8.673, "b": 11.438, "c": 8.819, "beta": 109.06}, "sites": [["K", "4e", 0, 0.3568, 0.25], ["Mn", "4e", 0, 0.6933, 0.25], ["Cr", "4a", 0, 0, 0], ["Cl", "4e", 0, 0.0792, 0.25], ["Cl", "8f", 0.1288, 0.1832, 0.6104], ["Cl", "8f", 0.1772, 0.4204, 0.9567]], "relaxed_in": "r²SCAN+U+rVV10 (U = 1.7 eV on Mn and 1 eV on Cr)", "before_relaxation": {"source": "a calculated one from the Alexandria database", "space_group": "C2/c", "cell": {"a": 8.973, "b": 11.669, "c": 8.862, "beta": 108.5}, "sites": [["K", "4e", 0, 0.36, 0.25], ["Mn", "4e", 0, 0.6996, 0.25], ["Cr", "4a", 0, 0, 0], ["Cl", "4e", 0, 0.076, 0.25], ["Cl", "8f", 0.1247, 0.1778, 0.6105], ["Cl", "8f", 0.1706, 0.4145, 0.9454]]}}, "values": {"formation_energy_eV_per_atom": -1.654, "energy_above_hull_meV_per_atom": 50, "band_gap_eV": 1.43, "gap_is_direct": false, "least_direct_gap_eV": 1.47, "density_g_per_cm3": 2.6, "volume_Å3_per_atom": 25.84, "magnetic_order": "ferrimagnetic", "kind_of_order_is_decided_in_this_method": true, "net_moment_μB_per_formula_unit": 1.0, "dimensions_of_bonding": 3, "is_polar": false, "nearest_neighbours_Å": {"Mn–Cl": 2.36, "Cr–Cl": 2.38, "K–Cl": 3.08}, "neighbours": {"K": "9 Cl at 3.08 to 3.60 Å", "Mn": "4 Cl (2 at 2.36 and 2 at 2.38 Å) [MnCl₄ tetrahedron, angles 103 to 116°]", "Cr": "6 Cl (2 at 2.38, 2 at 2.42 and 2 at 2.85 Å) [CrCl₆ octahedron, uneven bonds, angles 84 to 96°]", "Cl1": "2 Cr at 2.38 Å (135° apart) and 1 K at 3.18 Å", "Cl2": "1 Mn at 2.38 Å, 1 Cr at 2.42 Å (Mn–Cl–Cr 119°) and 2 K at 3.08 and 3.60 Å", "Cl3": "1 Mn at 2.36 Å, 1 Cr at 2.85 Å (Mn–Cl–Cr 130°) and 2 K at 3.22 and 3.49 Å"}, "shortest_distances_of_other_pairs_Å": {"K–Mn": 3.85}, "lowest_mixture_of_other_formulas": [{"formula": "KCrCl3", "space_group": "P2_1/c", "share_of_atoms": 0.625, "formation_energy_eV_per_atom": -1.746, "structure_is_from": "our own calculations"}, {"formula": "MnCl2", "space_group": "R-3m", "share_of_atoms": 0.375, "formation_energy_eV_per_atom": -1.635, "structure_is_from": "the Materials Project"}], "energy_above_that_mixture_meV_per_atom": 50}, "notes_on_the_results": {"notes": ["Through its 4 Cl, Mn shares corners with 4 Cr. Through its 6 Cl, Cr shares corners with 4 Mn and 2 Cr (Cr–Cl–Cr 135°). That count leaves out K.", "Occupations of the d shells' natural orbitals, out of 1 for each spin, with U = 1 eV on Cr and 1.7 eV on Mn: Mn, majority 1.00 × 2, 0.99 × 3 and minority 0.09, 0.07 × 2, 0.04, 0.03; Cr, majority 0.99 × 2, 0.98, 0.97, 0.27 and minority 0.17, 0.08, 0.05, 0.04, 0.03.", "The electrons with a U may settle in several states, and this is the lowest that a search found in this cell.", "The band gap is indirect, from the zone-boundary point k = (0.5, 0.5, 0) to the zone-boundary point k = (0, 1, 0). Both edges of the gap belong to the minority spin. The least direct gap within one spin lies at the zone-boundary point k = (0.5, 0.5, 0). Here k is in the reciprocal axes of the conventional cell."]}, "run_times": {"relaxation_and_ground_state": ["The learned potential PET-OMat, first guess at the structure, which DFT may not use (16 atoms): 6 s on 4 vCPUs (AMD EPYC).", "r²SCAN+U+rVV10 single point, 9 runs (16 atoms, spin-polarised): from 19 s (16 k-points, light settings) to 32 s (24 k-points) on 4 vCPUs (Intel Xeon), summing to 3.7 min.", "r²SCAN+U+rVV10 single point, 10 runs (spin-polarised): from 5 s (16 atoms, 18 k-points, light settings) to 28 s (16 atoms, 96 k-points) on 16 vCPUs, summing to 2.4 min.", "r²SCAN+U+rVV10 search for the lowest filling of the orbitals, 2 runs (16 atoms, 9 k-points, spin-polarised, light settings): 55 to 79 s each on 4 vCPUs (Intel Xeon).", "r²SCAN+U+rVV10 relaxation (16 atoms, 24 k-points, spin-polarised, 6 steps): 27 s on 16 vCPUs (Intel Xeon).", "r²SCAN+U+rVV10 single point with band energies, 2 runs (16 atoms, 96 k-points, spin-polarised): 23 s (bands at 23 k-points) and 57 s (bands at 45 k-points) on 16 vCPUs (Intel Xeon).", "Together these used 91 vCPU-minutes."]}}